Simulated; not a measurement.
{"formula": "Y5W2C7", "space_group": "Cmmm", "property": "optical response and colour of a metal", "method": {"name": "r²SCAN", "program": "dft", "known_error": "In our tests on 21 metals, its reflectance near 633 nm missed the measured one by 4 percentage points in the median, but by 19 to 28 in copper, TiN and AuAl₂, and in an earlier test by 38 in VN."}, "notes": ["The spectrum is that of independent particles, without local fields or spin–orbit coupling. The free electrons' damping isn't calculated, but taken as 0.1 eV. The transitions between bands are smeared by 0.1 eV, and their lifetimes, which would smooth peaks and dips, are left out.", "A reflectance is a flat surface's at normal incidence, and the colour is that of its mirror reflection in daylight. They and ε are means over polarisations. The film is free-standing and has that mean ε, and the sunlight is AM1.5G. The sphere is far smaller than the wavelength, and a value for a range is a mean over photon energy. The dip is the lowest clear local minimum from 390 to 750 nm, and its place is only rough.", "The lowest plasmon is taken as the first energy at which ε₁ rises through zero with an ε₂ under 2, or under 5 if that zero is sharp. The strongest peak of energy loss can lie far higher. Over 8 eV ε₁ often grazes zero, so the plasmon can be many eV wide, and another zero could have counted. Its energy hasn't been tested against measurement."], "structure": {"cell": {"a": 8.063, "b": 14.81, "c": 3.414}, "sites": [["Y", "2a", 0, 0, 0], ["Y", "8q", 0.2019, 0.3709, 0.5], ["W", "4i", 0, 0.2131, 0], ["C", "2b", 0.5, 0, 0], ["C", "4e", 0.25, 0.25, 0], ["C", "4g", 0.333, 0, 0], ["C", "4j", 0, 0.1259, 0.5]], "relaxed_in": "r²SCAN", "starting_structure": "a guess, made by putting other elements into another crystal's structure, and relaxing or resizing it with learned potentials"}, "values": {"unscreened_plasma_energy_of_free_electrons_eV": 2.47, "least_unscreened_plasma_energy_over_polarisations_eV": 1.41, "polarisation_of_plasmon_and_onset": "along a", "lowest_plasmon_eV": 17.83, "interband_onset_eV": null, "reflectance_percent": {"450 nm": 42, "550 nm": 42, "633 nm": 39, "650 nm": 39}, "permittivity_at_633_nm": {"ε1": 8.0, "ε2": 12}, "dip_in_reflectance": {"wavelength_nm": 670, "reflectance_percent": 39}, "interband_ε2": {"0.5 eV": 25, "0.75 eV": 15, "1 eV": 16, "1.25 eV": 16, "1.5 eV": 15, "2 eV": 12, "3 eV": 12, "5 eV": 7.7}, "colour_CIELAB": {"L*": 71, "a*": -3, "b*": -1, "C*": 3}, "sunlight_absorbed_by_an_opaque_piece_percent": 56, "daylight_through_a_10_nm_film_percent": 31, "width_of_hyperbolic_range_eV": 0.0, "absorption_of_a_small_sphere_in_water_um2_per_um3": {"400 to 700 nm": 13, "700 to 1350 nm": 6.2}, "mean_interband_ε2_from_800_to_2500_nm": 17}, "ground_state": {"method": "r²SCAN", "program": "dft", "energy_above_hull_meV_per_atom": 0, "magnetic_order": "none"}, "notes_on_the_results": {"notes": ["The free electrons' plasma energy is 2.47 eV (3.1 along a, 1.4 along b and 2.6 along c). The plasmon is given for light polarised along a, where the crystal conducts best. That polarisation's ε₁ first rises through zero at 0.84 eV, but with an ε₂ of 12 that is too damped to count as a plasmon. The lowest zero that is sharp, or has little loss, is the plasmon at 17.83 eV.", "Up to 8 eV, the mean ε₂ of the transitions between bands has a local peak of 15 at 2.4 eV. For light polarised along a, the ε₂ of the transitions between bands is already over 1 at 0.3 eV, the lowest energy that is looked at, so no onset is given. A clear window, in which it stays under 1 just above the plasmon, is looked for only where the plasmon lies under 5 eV.", "At 633 nm, by axis, ε is 6.2 + 17i along a, 9.2 + 11i along b and 8.7 + 8.6i along c. Depending on the polarisation, it reflects 46% along a, 37% along b and 34% along c, a contrast of 12 points.", "The absorption of a small sphere of it in water has no strong, clear peak between 0.5 and 5 eV, but rises to 51 μm² per μm³ by 5 eV. The sphere's plasmon needs ε₁ near −3.5 and a small ε₂.", "From 6.75 eV to 8 eV, the highest that is looked at, ε₁ is negative for one polarisation and positive for another, and that is the widest of several such stretches. But to count as hyperbolic it has to be larger in size than ε₂ in both, and no such range is 0.05 eV wide. Within that stretch it comes nearest at 7.96 eV, where ε is −0.72 + 4.8i along a, 0.84 + 5.6i along b and 0.43 + 4.6i along c."]}, "run_times": {"this_property": ["r²SCAN single point with independent-particle optics (14 atoms, 288 k-points, 144-point k-mesh for the optics, 155 bands, k·p interpolation between the k-points): 1.7 min on 4 vCPUs (AMD EPYC)."]}}